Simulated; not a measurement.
{"formula": "SrScPuO6", "space_group": "P-31c", "property": "band gap", "method": {"name": "HSE06, without phonons or spin–orbit coupling", "program": "dft", "known_error": "We have no test on such magnets, and in our tests on four magnetic dioxides of actinides HSE06 missed the measured gap by 0.3 eV on average."}, "notes": ["The least direct gap is taken within one spin.", "Spin–orbit coupling, which is left out, splits a partly filled f shell, and may change this gap markedly.", "The remaining notes are on the crystal's structure and ground state.", "A partly filled 5f shell has several states in r²SCAN, and a calculation can end in one that is up to 0.1 eV per atom above the lowest, with another gap and another ranking of the magnetic orders.", "r²SCAN puts the filled 5f levels of plutonium too high and the empty ones too low, so the real gap may be much wider than r²SCAN's, as it was by 1.5 to 2 eV in our tests of three dioxides.", "r²SCAN can choose the wrong magnetic order, or give one to a crystal that really has none."], "caution": "The crystal's structure or ground state is in some doubt; see the notes after the results.", "values": {"band_gap_eV": 3.15, "gap_type": "indirect", "valence_top_at": "Γ", "conduction_bottom_at": "M", "least_direct_gap_eV": 3.22, "least_direct_gap_at": "Γ", "band_gap_with_spin_orbit_eV": null}, "structure": {"cell": {"a": 5.512, "c": 10.403}, "sites": [["Sr", "2b", 0, 0, 0], ["Sc", "2c", "1/3", "2/3", 0.25], ["Pu", "2d", "2/3", "1/3", 0.25], ["O", "12i", 0.0152, 0.3773, 0.6462]], "relaxed_in": "r²SCAN", "starting_structure": "a calculated one from the Alexandria database"}, "ground_state": {"method": "r²SCAN", "program": "dft", "energy_above_hull_meV_per_atom": 55, "band_gap_eV": 2.01, "band_gap_with_spin_orbit_eV": 1.61, "magnetic_order": "ferromagnetic", "kind_of_order_is_decided_in_this_method": false}, "notes_on_the_results": {"notes": ["Both edges belong to the majority spin.", "HSE06 with spin–orbit coupling isn't set up here for magnets. The change that the coupling makes in r²SCAN would leave a gap of 2.75 eV, but what it does to this partly filled shell there needn't hold in HSE06.", "The remaining notes are on the crystal's structure and ground state.", "The ground state's moments on plutonium are the spins alone, without the orbital moments that spin–orbit coupling brings. The real moments on plutonium, and their order, may be quite different, or they may vanish.", "The magnetic order is undecided, since the lowest states are too close to rank with confidence.", "The gap depends on the order: in r²SCAN and on the same k-points, another state, with opposed spins and no net moment, has a gap that is 0.08 eV wider."]}, "run_times": {"this_property": ["HSE06 single point with band energies, 2 runs (18 atoms, 32 k-points, bands at 1 k-point, spin-polarised): 1.9 to 3.1 min each on 16 vCPUs (Intel Xeon).", "PBEsol+U single point, 2 runs (18 atoms, 12 k-points, spin-polarised): 9 to 16 s each on 4 vCPUs (Intel Xeon).", "PBEsol+U search for the lowest filling of the orbitals (18 atoms, 12 k-points, spin-polarised, light settings): 3.0 min on 4 vCPUs (Intel Xeon).", "Together these used 94 vCPU-minutes."]}}